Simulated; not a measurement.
{"reaction": "[LiMe]2 → 2 LiMe", "what": "Splitting the dimer of methyllithium, in the gas", "ligands": {"Me": "methyl"}, "about": "Each species is calculated as one uncharged molecule in vacuum, in its lowest form found, whatever its form in a real solid, liquid or vapour. Molecules are chosen to fill series, and some have never been made.", "series": ["Splitting the dimer of MMe, in the gas", "Splitting the dimer of LiZ, in the gas"], "method": {"program": "The DFT code, in Gaussian basis sets, with all electrons and scalar relativity (X2C).", "structures": "Shapes, conformers and spins were searched with the learned potential OrbMol-v2. The lowest few of each spin were then relaxed in PBE0-D3(BJ), which also gave the harmonic vibrations. That used x2c-TZVPPall on C and H, and the energies' basis on other atoms.", "energies": "Single points on those structures, each with a search for lower electronic states, in x2c-TZVPPall (quadruple zeta from K on) with added diffuse functions, and with no counterpoise correction. Open shells are unrestricted, and so is a singlet where that lowers it. Each species has the spin that is lowest in ωB97M-V, which is the main method. ωB97M(2) is a double hybrid.", "CCSD(T)": "On restricted Hartree–Fock orbitals, in x2c-TZVPPall, plus MP2's change on going to x2c-QZVPPall with added diffuse functions. Hf to Hg instead have cc-pwCVTZ-PP and cc-pwCVQZ-PP, with core potentials. The valence is correlated, with any shells just under it, and the rest is frozen. It isn't extrapolated to a complete basis.", "thermal_terms": "An ideal gas at 1 bar, of rigid rotors with PBE0-D3(BJ)'s unscaled harmonic vibrations. The entropy of modes under about 100 cm⁻¹ is damped by Grimme's formula. Only one conformer counts, so entropies and free energies of floppy molecules are rough. All the methods share these terms, and the spin–orbit shift.", "charges_and_bond_orders": "Intrinsic charges and spin populations come from the DFT code's own form of intrinsic atomic orbitals, and bond orders are Wiberg–Mayer indices in similar orbitals.", "spin_orbit_coupling": "Only degenerate radicals' first-order lowering is counted, from their PBE0 orbitals, or for a free atom from the DFT code's built-in PBE atom."}, "check_against_measurements": "On 20 measured enthalpies of splitting dimers (halides of Li, Na, K, Al, Ga, In, Sn and Fe, and Al2Me6), ωB97M-V is off by a mean of 5 kJ/mol (3.1%), and passes the marks that were set beforehand. Its changes between like molecules are 14% off, and 28 of the 28 clear ones have the right sign. The other methods' mean errors are PBE0-D3(BJ) 3.7%, r²SCAN-D4 3.7%, ωB97M(2) 2.9%, CCSD(T) 1.5% on 12. CCSD(T)'s leaves out 2 cases with a free Cu atom or opposed spins, withheld by a rule made after this check showed that such values can be far off.", "check_of_the_search": "Of 139 random reactions that were searched again, with 2.5 times the effort and other random starts, 0 of 263 species and 2 of 32 saddles came out over 4 kJ/mol lower. The largest fall in a barrier was 41 kJ/mol (13%). The reaction enthalpies moved by a mean of 0.1 kJ/mol (0.04%). That leaves out 1 whose repeat hadn't ended.", "products_less_reactants": {"enthalpy_at_298_K_kJ_per_mol": {"ωB97M-V": 180.0, "PBE0-D3(BJ)": 191.8, "r²SCAN-D4": 185.4, "ωB97M(2)": 181.9, "CCSD(T)": 186.0}, "agreement": "The 5 values agree on its sign. They span 12 kJ/mol, or 7% of ωB97M-V's.", "its_parts_kJ_per_mol": {"ωB97M-V electronic energy": 185.8, "spin–orbit shift": 0.0, "PBE0-D3(BJ) zero-point energy": -5.7, "heating to 298 K": -0.1}, "PBE0-D3(BJ)_entropy_at_298_K_J_per_mol_K": 113, "ωB97M-V_Gibbs_energy_at_1_bar_kJ_per_mol": {"298 K": 146, "500 K": 122, "700 K": 98}, "D3(BJ)_dispersion's_part_of_PBE0's_value_kJ_per_mol": 6.5}, "ceilings_on_the_rate": {"method": "A rough ceiling, as no path was searched: the equilibrium constant, times the rate at which the two products would rejoin if every collision of hard spheres 5 Å across did so, and at most kT/h. A barrier to rejoining, a change of spin or the need to line up makes the real rate lower, perhaps by powers of ten. It's the forward rate alone, in the high-pressure limit, so a small molecule at a reactor's pressure can be far slower, and a surface far faster. The rates aren't checked against measurements, and an error of 10 kJ/mol changes one 8-fold at 300 °C. The methods share their entropies, whose error can be tenfold too, and isn't in the spread.", "200 °C": {"log10_of_the_rate_per_s": {"ωB97M-V": -4.0, "PBE0-D3(BJ)": -5.3, "r²SCAN-D4": -4.6, "ωB97M(2)": -4.2, "CCSD(T)": -4.7}, "spread_across_methods_in_powers_of_ten": 1.3, "in_ωB97M-V": {"set_by": "the products' parting", "ΔH_kJ_per_mol": 178, "log10_of_the_prefactor_of_exp(−ΔH/RT)_per_s": 15.6}}, "300 °C": {"log10_of_the_rate_per_s": {"ωB97M-V": -0.6, "PBE0-D3(BJ)": -1.6, "r²SCAN-D4": -1.1, "ωB97M(2)": -0.7, "CCSD(T)": -1.1}, "spread_across_methods_in_powers_of_ten": 1.1, "in_ωB97M-V": {"set_by": "the products' parting", "ΔH_kJ_per_mol": 176, "log10_of_the_prefactor_of_exp(−ΔH/RT)_per_s": 15.5}}, "400 °C": {"log10_of_the_rate_per_s": {"ωB97M-V": 1.8, "PBE0-D3(BJ)": 0.9, "r²SCAN-D4": 1.4, "ωB97M(2)": 1.7, "CCSD(T)": 1.4}, "spread_across_methods_in_powers_of_ten": 0.9, "in_ωB97M-V": {"set_by": "the products' parting", "ΔH_kJ_per_mol": 175, "log10_of_the_prefactor_of_exp(−ΔH/RT)_per_s": 15.4}}}, "species": [{"species": "[LiMe]2", "name": "methyllithium dimer", "formula": "C2H6Li2", "spin": "singlet", "starts_relaxed": {"by the learned potential": 40, "by DFT, until clearly higher": 1}, "in_PBE0-D3(BJ)": {"bonds_to_the_centre": [{"ligand": "Me", "count": 2, "binds": "bridging", "distances_Å": {"Li–C": [2.087, 2.089]}, "sum_of_those_bonds'_orders": 0.33, "ligand's_intrinsic_charge_e": -0.84}], "angles_degrees": {"C–Li–C": [118]}, "distance_between_the_centres_Å": 2.156, "bond_order_between_the_centres": 0.03, "centre's_charge_e": {"intrinsic": 0.84, "Bader": 0.89}, "dipole_moment_D": 0.05, "highest_filled_level_eV": -5.56, "orbital_gap_eV": 5.01, "zero_point_energy_kJ_per_mol": 180.0, "entropy_at_298_K_J_per_mol_K": 339, "strongest_harmonic_infrared_bands_[cm⁻¹,km/mol]": [[489, 226], [525, 186], [566, 215], [3004, 138], [3030, 95]], "atoms_Å": "Li 0.000 0.000 0.000; C 1.333 0.462 1.540; H 2.053 -0.038 2.212; H 2.000 0.904 0.780; H 0.977 1.323 2.124; Li 0.163 -1.254 1.746; C -1.137 -1.739 0.183; H -2.186 -1.410 0.235; H -1.156 -2.734 0.661; H -0.978 -1.995 -0.878"}}, {"species": "LiMe", "name": "methyllithium", "formula": "CH3Li", "spin": "singlet", "starts_relaxed": {"by the learned potential": 16, "by DFT, until clearly higher": 3}, "in_PBE0-D3(BJ)": {"bonds_to_the_centre": [{"ligand": "Me", "count": 1, "distances_Å": {"Li–C": 1.96}, "bond_order": 0.46, "relaxed_force_constant_N_per_m": 113, "ligand's_intrinsic_charge_e": -0.77}], "centre's_charge_e": {"intrinsic": 0.77, "Bader": 0.89}, "dipole_moment_D": 5.66, "highest_filled_level_eV": -5.03, "orbital_gap_eV": 3.95, "zero_point_energy_kJ_per_mol": 87.2, "entropy_at_298_K_J_per_mol_K": 226, "strongest_harmonic_infrared_bands_[cm⁻¹,km/mol]": [[434, 342], [644, 31], [1438, 7], [2984, 67], [3055, 87]], "atoms_Å": "Li 0.000 0.000 0.000; C -0.563 1.145 -1.488; H -1.544 1.610 -1.322; H -0.645 0.599 -2.437; H 0.134 1.973 -1.677"}}], "notes_on_the_results": {"remarks": ["The dimer is bridged by 2 Me."]}, "run_times": ["search over shapes, conformers and spins, with the learned potential OrbMol-v2, 2 runs (5 to 10 atoms): 12 to 33 s each on 4 vCPUs (Intel Xeon).", "PBE0-D3(BJ) relaxations and vibrations, in the DFT code, 2 runs (5 to 10 atoms): 27 to 45 s each on 4 vCPUs (AMD EPYC).", "single points in four functionals, with PBE0's charges and bond orders, in the DFT code, 2 runs (5 to 10 atoms): 32 to 41 s each on 4 vCPUs (AMD EPYC).", "CCSD(T) in a triple-zeta basis, and MP2 in a quadruple-zeta one, in the DFT code (10 atoms): 18 s on 8 vCPUs (AMD EPYC).", "CCSD(T) in a triple-zeta basis, and MP2 in a quadruple-zeta one, in the DFT code (5 atoms): 6 s on 4 vCPUs (AMD EPYC)."]}